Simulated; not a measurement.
{"formula": "HfNb(PO4)3", "space_group": "R3c", "property": "effective masses", "method": {"name": "r²SCAN without spin–orbit coupling or phonons, as the bare bands' conductivity masses, averaged over each edge's carriers at 300 K", "program": "The DFT code and BoltzTraP2 26.3.1"}, "notes": ["A carrier's mass is the harmonic mean over directions.", "The distance to the next band is the least at one k-point, among the states within 0.1 eV of the edge.", "Coordinates of k are in the reciprocal axes of the conventional cell.", "The remaining notes are on the crystal's structure and ground state.", "In a wide-gap oxide of Ti, V, Nb, Ta, Mo or W, the gap in r²SCAN is typically 0 to 15% below the measured edge of absorption, by our tests."], "caution": "Some of these results are doubtful; see the notes after them.", "values": {"electron_mass_mₑ": 3.3, "electron_masses_by_direction_mₑ": {"in the ab plane": 3.5, "along c": 3.0}, "electron_density_of_states_mass_mₑ": 7.5, "effective_density_of_conduction_states_at_300_K_per_cm3": 5.2e+20, "conduction_bottom_at": "zone-boundary point k = (0, 0.5, 1)", "distance_to_the_next_conduction_band_eV": 0.0, "hole_mass_mₑ": 6.2, "hole_masses_by_direction_mₑ": {"in the ab plane": 6.3, "along c": 5.9}, "hole_density_of_states_mass_mₑ": 14, "effective_density_of_valence_states_at_300_K_per_cm3": 1.4e+21, "valence_top_at": "near k = (0, 0.26, 0.49)", "distance_to_the_next_valence_band_eV": 0.0}, "structure": {"cell": {"a": 8.781, "c": 22.522}, "sites": [["Hf", "6a", 0, 0, -0.0016], ["Nb", "6a", 0, 0, 0.2155], ["P", "18b", 0.0564, 0.3813, 0.2745], ["O", "18b", 0.0231, 0.1967, 0.5534], ["O", "18b", 0.0439, 0.2003, 0.2647], ["O", "18b", 0.1453, 0.4602, 0.6179], ["O", "18b", 0.1739, 0.4665, 0.3295]], "relaxed_in": "r²SCAN", "starting_structure": "a calculated one from the Materials Project"}, "ground_state": {"method": "r²SCAN", "program": "dft", "energy_above_hull_meV_per_atom": 0, "magnetic_order": "none"}, "notes_on_the_results": {"notes": ["The valence band comes within 0.02 eV of its top at the zone-boundary point k = (0, 0.5, 1) too."], "on_the_method": {"known_error": "We have no test on bands as narrow as its electrons' and holes', whose masses depend strongly on the functional, and whose real carriers often hop as small polarons."}}, "run_times": {"this_property": ["r²SCAN single point with band energies, 5 runs (34 atoms, 25 k-points): from 20 s (bands at 19 k-points) to 2.8 min (bands at 320 k-points) on 16 vCPUs (AMD EPYC), summing to 8.2 min.", "r²SCAN single point with band energies (34 atoms, 25 k-points, bands at 1 k-point): 17 s on 4 vCPUs (AMD EPYC).", "BoltzTraP2, band interpolation and Boltzmann transport (34 atoms, 14 bands, 366 irreducible k-points): 6 s on 4 vCPUs (AMD EPYC).", "Together these used 2.2 vCPU-hours."]}}